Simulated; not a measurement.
{"formula": "AuGaS2", "space_group": "R-3m", "property": "phonon spectrum", "method": {"name": "harmonic phonons by finite displacements in r²SCAN", "program": "The DFT code for the forces and phonopy 4.13 for the interpolation, with our own scripts for the force constants and sums", "known_error": "In our tests of r²SCAN on insulators without moments, the highest optical frequency at Γ, without any longitudinal shift, was typically 1.3% from the measured one (91 crystals) and the entropy at 298 K 1.2% (62), with nine in ten within about 6 and 4%, but one soft polar mode was 30% too low."}, "notes": ["The force constants are from frozen waves at 8 distinct wavevectors, on a superlattice that is at least 14 Å across.", "The LO–TO splitting is from Born charges and ε∞ found by perturbation theory with r²SCAN.", "The sums over the modes are given whether or not the crystal survives to each temperature, and leave out anharmonicity and thermal expansion.", "An instability between the calculated wavevectors could be missed, as could a weak one to a uniform strain.", "The Debye temperature is that of a Debye spectrum with the same mean frequency, and can lie far from the usual one, which rests on the sound waves.", "The dispersion's lines are in the reciprocal axes of the conventional cell, and run from Γ up to the wave that doubles the primitive cell. A point with * is interpolated, which is least sure for the lowest branches, and can make a real mode imaginary. At ζ = 0 the longitudinal modes have their shift for that direction.", "Wavevectors q are in the reciprocal axes of the conventional cell.", "The values leave out spin–orbit coupling."], "caution": "The crystal's structure or ground state is in some doubt; see the notes after the results.", "values": {"has_imaginary_modes": false, "highest_frequency_cm-1": 441, "optical_frequencies_at_gamma_cm-1": [70, 70, 186, 186, 199, 246, 246, 386, 441], "frequencies_at_zone_boundary_cm-1": {"q = (0, 0, 3/2)": [23, 23, 47, 47, 118, 179, 207, 207, 227, 227, 411, 432], "q = (0, 1/2, 1)": [33, 49, 85, 99, 103, 202, 219, 268, 293, 309, 390, 403], "q = (1/2, 0, 1/2)": [37, 42, 89, 96, 97, 224, 228, 252, 293, 307, 380, 415]}, "dispersion_cm-1": {"(ζ, 0, 0)": {"ζ = 0": [0, 0, 0, 70, 75, 186, 186, 199, 246, 313, 386, 441], "ζ = 3/8*": [39, 42, 63, 93, 120, 206, 213, 259, 283, 311, 378, 420], "ζ = 3/4": [37, 44, 80, 86, 145, 159, 221, 238, 261, 296, 388, 424], "ζ = 9/8*": [38, 44, 59, 83, 100, 178, 199, 228, 241, 263, 398, 432], "ζ = 3/2": [33, 49, 85, 99, 103, 202, 219, 268, 293, 309, 390, 403]}, "(ζ, ζ, 0)": {"ζ = 0": [0, 0, 0, 70, 75, 186, 186, 199, 246, 313, 386, 441], "ζ = 1/6*": [37, 42, 46, 100, 152, 162, 224, 245, 270, 310, 377, 427], "ζ = 1/4": [38, 42, 70, 104, 144, 188, 257, 262, 286, 303, 381, 413], "ζ = 1/3*": [35, 44, 88, 93, 169, 171, 265, 279, 291, 296, 390, 402], "ζ = 1/2": [33, 49, 85, 99, 103, 202, 219, 268, 293, 309, 390, 403]}, "(0, 0, ζ)": {"ζ = 0": [0, 0, 0, 70, 70, 186, 186, 204, 246, 246, 407, 441], "ζ = 3/8*": [8, 8, 39, 67, 67, 189, 189, 202, 244, 244, 407, 440], "ζ = 3/4*": [15, 15, 59, 59, 76, 195, 195, 195, 239, 239, 409, 437], "ζ = 9/8*": [20, 20, 51, 51, 105, 185, 203, 203, 232, 232, 410, 434], "ζ = 3/2": [23, 23, 47, 47, 118, 179, 207, 207, 227, 227, 411, 432]}}, "density_of_states": {"bin_width_cm-1": 25, "percent_of_modes": [0, 17, 3, 10, 6, 4, 3, 5, 7, 6, 8, 9, 6, 0, 0, 8, 6, 2]}, "mean_frequency_cm-1": 202, "mean_frequency_by_element_cm-1": {"Au": 72, "Ga": 152, "S": 291}, "debye_temperature_of_the_mean_frequency_K": 387, "widest_gap_cm-1": 63, "branch_groups": [{"branches": 10, "range_cm-1": [0, 314], "kinetic_energy_percent": {"S": 41, "Ga": 30, "Au": 29}}, {"branches": 2, "range_cm-1": [377, 441], "kinetic_energy_percent": {"S": 93}}], "zero_point_energy_meV_per_atom": 37.5, "vibrational_free_energy_meV_per_atom": {"50 K": 36, "100 K": 31, "200 K": 11, "298 K": -19, "600 K": -152, "1000 K": -388}, "vibrational_entropy_J_per_K_mol_atoms": {"50 K": 5.8, "100 K": 13.1, "200 K": 25.0, "298 K": 33.6, "600 K": 50.0, "1000 K": 62.6}, "isochoric_heat_capacity_J_per_K_mol_atoms": {"50 K": 7.7, "100 K": 13.8, "200 K": 20.3, "298 K": 22.5, "600 K": 24.3, "1000 K": 24.7}, "isochoric_specific_heat_at_298_K_J_per_g_K": 0.272, "mean_on_site_force_constant_N_per_m": {"Au": 117, "Ga": 116, "S": 176}, "rms_displacement_along_one_axis_at_298_K_Å": {"Au": 0.134, "Ga": 0.103, "S": 0.091}, "rms_displacement_along_one_axis_at_0_K_Å": {"Au": 0.042, "Ga": 0.045, "S": 0.047}, "rms_displacement_by_axis_at_298_K_Å": {"Au": {"c": 0.078, "perpendicular to c": 0.154}, "Ga": {"c": 0.113, "perpendicular to c": 0.098}, "S": {"c": 0.077, "perpendicular to c": 0.097}}}, "structure": {"cell": {"a": 3.605, "c": 21.499}, "sites": [["Au", "3a", 0, 0, 0], ["Ga", "3b", 0, 0, 0.5], ["S", "6c", 0, 0, 0.1065]], "relaxed_in": "r²SCAN", "starting_structure": "a calculated one from the Alexandria database"}, "ground_state": {"method": "r²SCAN", "program": "dft", "energy_above_hull_meV_per_atom": 55, "magnetic_order": "none"}, "notes_on_the_results": {"notes": ["The optical frequencies at Γ are without the shift of the longitudinal modes, which takes none above the highest.", "The zone's boundary is listed only where a wave doubles the cell. The softest mode there has 59% of its kinetic energy on Ga and 41% on S, and moves the atoms mostly perpendicular to c. Ga moves furthest.", "The remaining notes are on the crystal's structure and ground state.", "Another structure of this formula, one built by analogy with a form of AgGaS₂, in space group Cc, lies 21 meV per atom below the crystal.", "At its size, the gap in r²SCAN is typically 20 to 40% too narrow, by our tests, and can be under half the real one."]}, "run_times": {"this_property": ["r²SCAN single point, 7 runs (4 atoms, 512 k-points): 8 to 33 s each on 4 vCPUs (Intel Xeon), summing to 2.7 min.", "r²SCAN single point, 27 runs: from 6 s (8 atoms, 256 k-points) to 40 s (16 atoms, 128 k-points) on 16 vCPUs, summing to 10 min.", "r²SCAN DFPT permittivity and Born charges with their ground state (4 atoms, 242 k-points, further k-points of its own for the field's response): 22 s on 4 vCPUs (Intel Xeon).", "phonopy, phonon spectrum and thermal properties from given force constants (4 atoms): 2 s on 4 vCPUs (AMD EPYC).", "phonopy, phonon density of states from given force constants (4 atoms): 2 s on 4 vCPUs (AMD EPYC).", "phonopy, phonon dispersion from given force constants (4 atoms): 2 s on 4 vCPUs (AMD EPYC).", "Together these used 3.0 vCPU-hours."]}}